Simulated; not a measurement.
{"formula": "CuMnSbS4", "space_group": "Imma", "property": "band gap", "method": {"name": "HSE06, without phonons or spin–orbit coupling", "program": "dft", "known_error": "In our tests HSE06 left no gap in two magnets that are measured to have one of about 1 eV or more."}, "notes": ["The calculation keeps the crystal's symmetry, so it could miss a gap that needs orbitals or charges to order, or atoms to pair.", "The remaining notes are on the crystal's structure and ground state.", "Without a U, r²SCAN can turn an insulating sulfide or selenide with moments into a metal, as r²SCAN did GaV₄S₈ in our tests, though most such metals had no gap in HSE06 either.", "r²SCAN can give a metal moments that are too large, or that the real one lacks, and can choose the wrong order."], "structure": {"cell": {"a": 7.172, "b": 7.283, "c": 10.529}, "sites": [["Cu", "4e", 0, 0.25, 0.6414], ["Mn", "4c", 0.25, 0.25, 0.25], ["Sb", "4a", 0, 0, 0], ["S", "8h", 0, 0.0168, 0.2458], ["S", "8i", 0.2398, 0.25, 0.4941]], "relaxed_in": "r²SCAN", "starting_structure": "a calculated one from the Alexandria database"}, "values": {"band_gap_eV": 0.0}, "ground_state": {"method": "r²SCAN", "program": "dft", "energy_above_hull_meV_per_atom": 43, "band_gap_eV": 0.0, "band_gap_with_spin_orbit_eV": 0.0, "magnetic_order": "ferromagnetic"}, "notes_on_the_results": {"notes": ["Neither spin has a gap at the Fermi level in HSE06."]}, "run_times": {"this_property": ["HSE06 single point with band energies (14 atoms, 4×4×4 k-mesh, bands at 9 k-points, spin-polarised): 7.1 min on 16 vCPUs (AMD EPYC).", "HSE06 single point with band energies (14 atoms, 4×4×4 k-mesh, bands at 9 k-points, spin-polarised): 4.7 min on 32 vCPUs (AMD EPYC).", "PBEsol+U single point, 2 runs (14 atoms, 2×2×2 k-mesh, spin-polarised): 6 to 7 s each on 4 vCPUs (AMD EPYC).", "PBEsol+U search for the lowest filling of the orbitals (14 atoms, 2×2×2 k-mesh, spin-polarised, light settings): 7 s on 4 vCPUs (AMD EPYC).", "Together these used 4.4 vCPU-hours."]}}